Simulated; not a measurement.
{"formula": "Y4Zr3O12", "space_group": "P-1", "property": "point defect", "of": {"defect": "Co on Zr's site", "site": ["Zr", "1a", 0, 0, 0]}, "method": {"name": "HSE06 supercell at one k-point, with the atoms held where r²SCAN left them after a search in PBEsol, and corrected for its size", "program": "VASP 6.6.1, with our DFT code for the band gap and the permittivities, and pydefect 0.10.1 for the correction", "known_error": "Twelve levels of V to Ni in five semiconductors, none an oxide or halide, lay 0.2 eV too near the valence band on average and up to 0.75."}, "notes": ["Only the nearest neighbours are listed, so longer bonds may be left out.", "The remaining notes are on the crystal's structure and ground state.", "The gap in r²SCAN is typically 20 to 30% too narrow, by our tests."], "caution": "Some of these results are doubtful; see the notes after them.", "values": {"host_band_gap_eV": 5.83, "stable_charges": [3, 1, 0, -1, -2], "further_charges_may_be_stable": true, "transition_levels": [{"charges": "+3/+1", "above_valence_band_eV": 0.32, "below_conduction_band_eV": 5.51}, {"charges": "+1/0", "above_valence_band_eV": 0.69, "below_conduction_band_eV": 5.14}, {"charges": "0/-1", "above_valence_band_eV": 1.34, "below_conduction_band_eV": 4.49}, {"charges": "-1/-2", "above_valence_band_eV": 2.71, "below_conduction_band_eV": 3.12}]}, "structure": {"cell": {"a": 6.318, "b": 6.37, "c": 6.552, "alpha": 99.88, "beta": 98.48, "gamma": 99.61}, "sites": [["Y", "2i", 0.3027, 0.1345, 0.6097], ["Y", "2i", 0.3871, 0.6996, 0.8659], ["Zr", "1a", 0, 0, 0], ["Zr", "2i", 0.1518, 0.6025, 0.3301], ["O", "2i", 0.0224, 0.6788, 0.8823], ["O", "2i", 0.0787, 0.9126, 0.3046], ["O", "2i", 0.1716, 0.4303, 0.5746], ["O", "2i", 0.3138, 0.0662, 0.9406], ["O", "2i", 0.4114, 0.8115, 0.5657], ["O", "2i", 0.4137, 0.5837, 0.1795]], "relaxed_in": "r²SCAN", "starting_structure": "a calculated one from the Materials Project"}, "ground_state": {"method": "r²SCAN", "program": "our DFT code", "energy_above_hull_meV_per_atom": 0, "magnetic_order": "none"}, "notes_on_the_results": {"notes": ["Charges from +3 to −3 were calculated, in a supercell of 76 atoms whose images lie 9.7 Å apart. There, at one mean-value k-point, away from Γ, VASP relaxed 39 defect structures with PBEsol, and then, with r²SCAN, the best at each charge that the defect held. A relaxation stops, often at its first step in the second functional, once it is predicted to gain under 4 meV more in the first or 8 meV in the second, and that gain is counted. One that runs out of steps may have up to 50 meV left. The size correction (after Kumagai and Oba) uses a static permittivity of 17 to 22 by axis. Of two sites it is on the one that is lowest at a charge of −1, by 0.37 eV in PBEsol. Its other charges were started only there, and on another site its levels may differ.", "VASP then ran HSE06 on eight of the defect's structures and on the perfect cell, with the atoms held. Those are the states that were stable in r²SCAN or might become so, with any other spin that lay lowest in PBEsol but that neither of the two could hold, and the hybrid hasn't tested any other charge. The valence-band top is the perfect cell's highest level, moved by r²SCAN's step from its k-point to the true top, and the gap of 5.8 eV is HSE06's by our DFT code.", "As the Fermi level rises through the gap, the defect's charge goes from +3 to +1, then 0, then −1, then −2. (+3/+1) lies 0.32 eV above the valence-band top and 5.51 eV below the conduction-band bottom. It takes more than one electron at once, but there the charge +2 lies 0.01 eV higher, so near that a negative U isn't shown. (+1/0) lies 0.69 eV above the valence-band top and 5.14 eV below the conduction-band bottom. (0/−1) lies 1.34 eV above the valence-band top and 4.49 eV below the conduction-band bottom. (−1/−2) lies 2.71 eV above the valence-band top and 3.12 eV below the conduction-band bottom.", "Counting from the valence-band top, the study from r²SCAN's energies, in the same gap, has (+2/+1) at 0.83 eV; (+1/0) at 1.40 eV; (0/−1) at 2.04 eV; (−1/−2) at 3.14 eV; (−2/−3) at 5.52 eV.", "At a charge of −1, with four unpaired electrons and 81% of the atoms' spin on one Co, it has 6 O at 1.89 to 2.27 Å, where Zr had 6 O at 2.06 to 2.17 Å. At a charge of −2, with three unpaired electrons and 93% of the atoms' spin on one Co, it has 6 O at 2.05 to 2.35 Å, where Zr had 6 O at 2.06 to 2.17 Å. At a charge of 0, with three unpaired electrons and 81% of the atoms' spin on one Co, it has 6 O at 1.83 to 2.31 Å, where Zr had 6 O at 2.06 to 2.17 Å. At a charge of +1, with two unpaired electrons and 66% of the atoms' spin on one Co, it has 6 O at 1.79 to 2.06 Å, where Zr had 6 O at 2.06 to 2.17 Å. At a charge of +3, it has 6 O at 1.74 to 2.12 Å, where Zr had 6 O at 2.06 to 2.17 Å, and lies 0.3 Å off the site, and one O atom has moved 1.0 Å towards the defect's site, and two O have formed a bond of 1.48 Å.", "At a charge of +3 the run of a structure that isn't among the stable ones in r²SCAN didn't finish soundly, and is left out.", "At a charge of +2, HSE06 leaves a force of 2.0 eV/Å, net of any in the perfect cell, on an atom of a localised state that misses being stable by 0.01 eV, so that state might gain up to some tenths of an eV by relaxing.", "At a charge of −3 at least one starting structure didn't settle, or rearranged the whole cell, and is left out. Where Co has a partly filled d or f shell, its levels are less sure, since its structures and spins come from semilocal functionals, and a hybrid too can misplace such a shell. At a charge of +3 a state with two unpaired electrons lay lowest in PBEsol, but had some of its charge in a band. So the one that was kept, with no unpaired electrons, may be an excited state, and that charge more stable than it seems.", "In r²SCAN another spin lay about as low at a charge of +1, 0 and −1. The hybrid may not have been run with that spin, so such a charge may be more stable than it seems here.", "In the study in r²SCAN, the last hole at a charge of +3 is bound hardly more deeply, if at all, than one that traps itself in the perfect crystal, which gains 0.74 eV with its self-interaction avoided. So it may belong or pass to the host, and that charge may not be stable. HSE06 often makes so wide a gap too narrow, by a few tenths of an eV or, in the widest, by over 2 eV, so levels may lie further from one edge or both than is given, and one just inside the true gap may be missed."]}, "run_times": {"this_property": ["Our DFT code, r²SCAN single point (19 atoms, 48 k-points): 14 s on 4 vCPUs (Intel Xeon).", "Our DFT code, HSE06 single point with band energies (19 atoms, 3×3×3 k-mesh, bands at 8 k-points): 1.9 min on 16 vCPUs (Intel Xeon).", "Our DFT code, r²SCAN single point with band energies (19 atoms, 100 k-points, bands at 4 k-points): 33 s on 4 vCPUs (Intel Xeon Platinum 8488C).", "Our DFT code, r²SCAN DFPT Γ-point phonons, permittivity and Born charges with their ground state (19 atoms, 48 k-points, further k-points of its own for the field's response): 32 s on 16 vCPUs (AMD EPYC).", "pydefect, finite-size charge corrections, 48 runs: 1 to 4 s each on 4 vCPUs, summing to 1.8 min.", "Its runs, timed or not, include those on the perfect crystal, and the semilocal search for the defect's structures."]}}